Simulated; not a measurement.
{"formula": "C11H16O2S5", "space_group": "P2_1", "property": "relaxed structure and formation energy", "method": {"name": "r²SCAN+rVV10", "program": "dft", "known_error": "On molecular and organic crystals with hydrogen in our tests, none with a Hubbard U, it put 14 formation energies 0.1 eV per atom below their measured enthalpies, and made volumes 5% too small, on average. Its competing phases and elements may have used any of our builds. Put on one zero, their energies agreed within 0.13 meV per atom in nine of ten, but about one magnetic run in fifty ended in another state."}, "notes": ["The hull is built from a list of measured and predicted phases of these elements, in the same method. Most of those were relaxed by a learned potential and then loosely by DFT, which in a few left the potential's cell as it was.", "The formation energy leaves out zero-point energy, which matters with so much hydrogen.", "The cohesive energy is relative to free atoms, and not to free molecules.", "An organic compound can lie far above the hull and still keep, since its bonds change only over high barriers.", "The groups are judged by their atoms' distances, and leave out bonds to metals.", "A label such as C1 counts that element's sites, in the structure's order.", "The formation energy is relative to graphite, H₂ molecules, O₂ molecules and orthorhombic S₈.", "Our list of phases has no other structure of this formula, so none was compared.", "In a crystal of molecules, the gap in r²SCAN+rVV10 was typically 35 to 45% narrower than by G₀W₀ in our tests."], "structure": {"cell": {"a": 8.878, "b": 8.186, "c": 10.011, "beta": 96.89}, "sites": [["C", "2a", 0.0707, 0, 0.3465], ["C", "2a", 0.0897, 0.1257, 0.854], ["C", "2a", 0.1331, 0.7349, 0.071], ["C", "2a", 0.1864, 0.6921, 0.6098], ["C", "2a", 0.1893, 0.2808, 0.1781], ["C", "2a", 0.192, 0.1191, 0.3938], ["C", "2a", 0.2106, 0.2504, 0.9035], ["C", "2a", 0.2453, 0.2397, 0.3198], ["C", "2a", 0.2512, 0.6998, 0.9791], ["C", "2a", 0.2782, 0.6913, 0.7471], ["C", "2a", 0.4141, 0.2523, 0.5527], ["H", "2a", 0.0376, 0.1597, 0.7525], ["H", "2a", 0.0322, 0.0179, 0.2401], ["H", "2a", 0.0764, 0.2304, 0.1515], ["H", "2a", 0.079, 0.853, 0.0443], ["H", "2a", 0.1018, 0.7902, 0.6038], ["H", "2a", 0.115, 0.8757, 0.3598], ["H", "2a", 0.141, 0.005, 0.8473], ["H", "2a", 0.1633, 0.373, 0.9108], ["H", "2a", 0.1884, 0.7421, 0.175], ["H", "2a", 0.1826, 0.4128, 0.1636], ["H", "2a", 0.262, 0.7145, 0.533], ["H", "2a", 0.2946, 0.2574, 0.832], ["H", "2a", 0.3115, 0.5849, 1.0062], ["H", "2a", 0.3352, 0.7989, 0.9885], ["H", "2a", 0.3541, 0.5848, 0.759], ["H", "2a", 0.3493, 0.8017, 0.7587], ["O", "2a", 0.0244, 0.6066, 0.059], ["O", "2a", 0.1765, 0.6911, 0.8457], ["S", "2a", 0.0923, 0.5017, 0.5585], ["S", "2a", 0.2819, 0.099, 0.5566], ["S", "2a", 0.3171, 0.1977, 0.0641], ["S", "2a", 0.3954, 0.3526, 0.3997], ["S", "2a", 0.459, 0.7992, 0.318]], "relaxed_in": "r²SCAN+rVV10", "before_relaxation": {"source": "a measured one from the Crystallography Open Database", "space_group": "P2_1", "cell": {"a": 8.92, "b": 8.532, "c": 10.128, "beta": 97}, "sites": [["C", "2a", 0.0748, 0, 0.3447], ["C", "2a", 0.0855, 0.121, 0.859], ["C", "2a", 0.1363, 0.7238, 0.0671], ["C", "2a", 0.1822, 0.6781, 0.6099], ["C", "2a", 0.1889, 0.2744, 0.1801], ["C", "2a", 0.193, 0.1174, 0.3914], ["C", "2a", 0.206, 0.2385, 0.909], ["C", "2a", 0.2448, 0.2341, 0.3207], ["C", "2a", 0.252, 0.6896, 0.9738], ["C", "2a", 0.2758, 0.6789, 0.7445], ["C", "2a", 0.4104, 0.2451, 0.5514], ["H", "2a", 0.0382, 0.1543, 0.7722], ["H", "2a", 0.0391, 0.0212, 0.2521], ["H", "2a", 0.0861, 0.237, 0.1586], ["H", "2a", 0.0872, 0.8233, 0.0442], ["H", "2a", 0.1071, 0.7604, 0.6085], ["H", "2a", 0.1206, 0.8968, 0.3492], ["H", "2a", 0.1331, 0.0204, 0.848], ["H", "2a", 0.1589, 0.3399, 0.9175], ["H", "2a", 0.185, 0.7301, 0.1579], ["H", "2a", 0.1885, 0.3874, 0.169], ["H", "2a", 0.2476, 0.7038, 0.5432], ["H", "2a", 0.2765, 0.2486, 0.8438], ["H", "2a", 0.2995, 0.589, 0.9953], ["H", "2a", 0.3296, 0.7698, 0.9821], ["H", "2a", 0.3362, 0.5843, 0.7561], ["H", "2a", 0.3434, 0.7685, 0.7518], ["O", "2a", 0.0285, 0.6017, 0.0554], ["O", "2a", 0.1767, 0.6873, 0.8431], ["S", "2a", 0.0865, 0.4966, 0.5624], ["S", "2a", 0.2815, 0.0975, 0.5541], ["S", "2a", 0.3097, 0.1852, 0.0681], ["S", "2a", 0.3923, 0.3449, 0.4016], ["S", "2a", 0.464, 0.7925, 0.3207]]}}, "values": {"formation_energy_eV_per_atom": -0.126, "energy_above_hull_meV_per_atom": 176, "cohesive_energy_eV_per_atom": 4.34, "band_gap_eV": 2.49, "gap_is_direct": true, "least_direct_gap_eV": 2.49, "density_g_per_cm3": 1.57, "volume_Å3_per_atom": 10.62, "magnetic_order": "none", "covalent_groups_of_non_metals_per_formula_unit": {"C11H16O2S5": 1}, "dimensions_of_bonding": 0, "is_polar": true, "nearest_neighbours_Å": {"C–H": 1.09, "C–C": 1.35, "C–O": 1.42, "C–S": 1.66}, "neighbours": {"C1, C4, C5 and C7": "2 H at 1.09 to 1.10 Å (107 to 108° apart), 1 C at 1.48 to 1.52 Å and 1 S at 1.81 to 1.83 Å (C–C–S 110 to 116°)", "C2, C3, C9 and C10": "2 H at 1.09 to 1.10 Å (108° apart), 1 O at 1.42 Å and 1 C at 1.50 to 1.52 Å (O–C–C 108 to 114°)", "C6 and C8": "2 C at 1.35 to 1.49 Å (126° apart) and 1 S at 1.73 to 1.74 Å", "C11": "3 S (1 at 1.66, 1 at 1.72 and 1 at 1.73 Å)", "H1, H2, H3, H4, H5, H6, H7, H8, H9, H10, H11, H12, H13, H14, H15 and H16": "1 C at 1.09 to 1.10 Å", "O1 and O2": "2 C at 1.42 Å (113° apart)", "S1, S2, S3 and S4": "2 C at 1.72 to 1.83 Å (98 to 103° apart)", "S5": "1 C at 1.66 Å"}, "lowest_mixture_of_other_formulas": [{"formula": "CH4", "space_group": "I-43m", "share_of_atoms": 0.441, "formation_energy_eV_per_atom": -0.258, "structure_is_from": "the Materials Project"}, {"formula": "C", "share_of_atoms": 0.235}, {"formula": "H2O", "space_group": "R-3", "share_of_atoms": 0.176, "formation_energy_eV_per_atom": -1.067, "structure_is_from": "the Materials Project"}, {"formula": "S", "share_of_atoms": 0.147}], "energy_above_that_mixture_meV_per_atom": 176}, "measured": ["Measured at 291 K: a = 8.920 Å, b = 8.532 Å, c = 10.128 Å and β = 97.00° (Hou et al., Acta Crystallographica E, 2009; COD 2222656). The relaxed volume is 5.6% smaller. In the measured cell, the relaxed fractional coordinates put every atom but H within 0.10 Å of its measured place, and every H within 0.27 Å. A measured place of H is often rough, above all where it was found with X-rays, which hardly see H and put it too near the atom that it is bonded to."], "notes_on_the_results": {"notes": ["DFT reaches this structure both by itself and after a learned potential has taken the relaxation's first steps. No distortion of lower symmetry was looked for, except any that an order of spins or orbitals brings, so the crystal may be unstable against one.", "Its volume ends 6% smaller than in the measured structure from which it began. The calculation leaves out thermal and zero-point expansion.", "The strongest bonds, judged by their lengths, form separate C₁₁H₁₆O₂S₅ groups, and the shortest contact between those is H–O at 2.29 Å. Between atoms other than H it is C–O at 3.20 Å.", "No moments survive from a start with parallel spins.", "The band gap is direct, at a point near k = (0.4, 0, 0.4). The conduction bands are as low at the zone-boundary point k = (0.5, 0, 0), to within 0.01 eV. Here k is in the reciprocal axes of the conventional cell."]}, "run_times": {"relaxation_and_ground_state": ["The learned potential PET-MAD, first guess at the structure, which DFT may not use (68 atoms): 56 s on 4 vCPUs (AMD EPYC).", "r²SCAN+rVV10 single point, 2 runs (68 atoms, 18 k-points, spin-polarised): 18 to 38 s each on 16 vCPUs.", "r²SCAN+rVV10 relaxation, 5 runs (68 atoms): from 17 s (8 k-points, 11 steps) to 62 s (54 k-points, 2 steps) on 16 vCPUs, summing to 2.8 min.", "r²SCAN+rVV10 single point with band energies, 4 runs (68 atoms, 18 k-points): from 19 s (bands at 10 k-points) to 42 s (bands at 20 k-points) on 16 vCPUs, summing to 2.1 min.", "Together these used 97 vCPU-minutes."]}}